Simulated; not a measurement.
{"formula": "CsAgDyCl5", "space_group": "C2/c", "property": "refractive index and optical absorption", "method": {"name": "r²SCAN+rVV10 by independent particles, moved to HSE06's gap, without excitons, local fields, phonons or spin–orbit coupling", "program": "our DFT code", "known_error": "We have no test with 4f electrons held in the core, and in our tests on 54 other crystals with direct gaps over 1.2 eV, it missed the refractive index measured below the gap by 3% on average."}, "notes": ["The 4f electrons of Dy are held in the core, so every transition from or to them is missing, and the real crystal can absorb light below these onsets.", "The onsets rest on HSE06's gap, which is too narrow in such halides, and leave out excitons, which lower a real edge and so take back part of that error. In our tests on five, that gap lay from 1.5 eV under the measured edge of absorption to 0.3 above it.", "The remaining notes are on the crystal's structure and ground state.", "Dy is calculated as trivalent, with its 4f electrons held in the core, so their moment and levels are left out. Its PAW file is pslibrary's, regenerated with an added f projector that was set by agreement with VASP.", "r²SCAN+rVV10 puts Cu's and Ag's filled d levels too high, so such a compound's gap is typically 1 to 2 eV too narrow, and can close."], "structure": {"cell": {"a": 8.486, "b": 12.283, "c": 9.925, "beta": 106.17}, "sites": [["Cs", "4e", 0, 0.3491, 0.25], ["Ag", "4e", 0, 0.6723, 0.25], ["Dy", "4a", 0, 0, 0], ["Cl", "4e", 0, 0.0705, 0.25], ["Cl", "8f", 0.0984, 0.1961, 0.5866], ["Cl", "8f", 0.1932, 0.4352, 0.9557]], "relaxed_in": "r²SCAN+rVV10", "starting_structure": "a calculated one from the Alexandria database"}, "values": {"refractive_index_at_long_wavelengths": 1.72, "electronic_permittivity": 2.96, "refractive_index_at_589_nm": 1.75, "refractive_index_at_589_nm_by_polarisation": {"at 28° from a": 1.72, "at 44° from c": 1.76, "along b": 1.76}, "birefringence_at_long_wavelengths": 0.036, "birefringence_at_589_nm": 0.04, "abbe_number": 37, "onset_of_direct_absorption_at_1_per_μm_eV": 5.1, "onset_above_band_gap_eV": 0.3, "onset_of_direct_absorption_at_10_per_μm_eV": 5.71, "direct_absorption_at_589_nm_per_μm": 0, "efficiency_of_an_ideal_solar_cell_0.5_μm_thick_by_direct_absorption_percent": 0.0}, "ground_state": {"method": "r²SCAN+rVV10", "program": "our DFT code", "energy_above_hull_meV_per_atom": 61, "magnetic_order_without_4f_moments": "none"}, "notes_on_the_results": {"notes": ["Every transition is moved up by 1.04 eV, which makes the least direct gap 4.80 eV, as in HSE06. That is also its band gap.", "The transition across r²SCAN+rVV10's least direct gap, at Γ, is weak: its Kane energy 2|p|²/m is 0.44 eV, as a mean over polarisations. The first transition at that point whose mean Kane energy is 1 eV or more lies 2.11 eV higher.", "Direct absorption that is under 1 per μm, but can still matter in a thick piece, begins at the least direct gap of 4.80 eV.", "Some polarisation reaches 1 per μm at 4.85 eV, and at 5.31 eV all of them do, a spread of 0.46 eV. The first polarisation lies at 3° from a and the last along c, 79° apart.", "Up to 12 eV, the mean ε₂, smoothed by 0.1 eV, has peaks of 1.7 at 6.1 eV, 2.8 at 8.5 eV and 3.3 at 11.0 eV."]}, "run_times": {"this_property": ["Our DFT code, HSE06 single point with band energies (16 atoms, 12 k-points, bands at 4 k-points): 10 min on 16 vCPUs (Intel Xeon).", "Our DFT code, r²SCAN+rVV10 single point with independent-particle optics (16 atoms, 45 k-points, 171 bands, k·p interpolation between the k-points): 47 s on 16 vCPUs (Intel Xeon).", "Our DFT code, r²SCAN+rVV10 single point with independent-particle optics (16 atoms, 45 k-points, 1 k-point for the optics, 52 empty bands): 18 s on 16 vCPUs (Intel Xeon).", "Together these used 3.0 vCPU-hours."]}}